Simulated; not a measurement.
{"formula": "La2Co3", "space_group": "Cmce", "property": "phonon-limited electrical resistivity", "method": {"name": "An attempt at harmonic phonons and their coupling to each spin's electrons by linear response in PBEsol, without spin–orbit coupling, and then at the Boltzmann equation with the spins held as they came out, whose result our own script scales to the converged plasma energies", "program": "dft"}, "notes": ["Magnons and disorder of the spins are left out. They add to the resistivity and mix the two spins' currents, the more so the nearer the ordering temperature is, which isn't calculated here.", "These numbers are for spins that are held in order, which can itself make directions differ. If the real crystal orders only below 300 K, or not at all, then at 300 K its current isn't polarised, and any disordered moments may scatter more than the phonons do.", "It's in PBEsol since we don't run r²SCAN's linear response on magnets.", "The remaining notes are on the crystal's structure and ground state.", "r²SCAN puts the magnetic metals Cr, Fe and Co too low in energy beside many of their compounds, so one that has been made can seem unstable, most of all where that element is among its competing phases.", "r²SCAN can give a metal moments that are too large, or that the real one lacks, and can choose the wrong order."], "caution": "Some of these results are doubtful; see the notes after them.", "values": {"resistivity_300K_microohm_cm": null}, "structure": {"cell": {"a": 4.804, "b": 10.465, "c": 7.947}, "sites": [["La", "8f", 0, 0.1569, 0.4118], ["Co", "4a", 0, 0, 0], ["Co", "8e", 0.25, 0.4317, 0.25]], "relaxed_in": "r²SCAN", "starting_structure": "a measured one from the Crystallography Open Database"}, "ground_state": {"method": "r²SCAN", "program": "dft", "energy_above_hull_meV_per_atom": 37, "magnetic_order": "antiferromagnetic"}, "notes_on_the_results": {"notes": ["No value is given. PBEsol loses or turns 48% of its moments, so the response would be of another state than the ground state's. Either state may be the real one.", "The run's numbers follow all the same. They may be far off.", "The DFT code relaxed the crystal again in PBEsol, starting from the ground state's magnetic order, where its volume is 9.3% smaller, its cell's proportions change by 2% and its atoms move by up to 0.23 Å. The moments within its atoms' spheres are 50% below the ground state's. Linear response gave its harmonic phonons and their coupling to each spin's electrons, on a mesh that stands for a supercell 12 Å wide.", "With the spins held as they came out, the Boltzmann equation gives a perfect crystal 232 μΩ cm from phonons at 300 K, as the inverse of its mean conductivity. It is 180 along a, 706 along b and 169 along c. The mean free path, weighted by the current, is 1.85 nm. That is so short that a real crystal's resistivity would begin to saturate.", "Carriers, in PBEsol: those of each spin have a plasma energy of 1.09 eV and 0.32 states per eV per atom, with λ = 0.50 and λ_tr = 0.48. λ_tr counts each collision by how much it turns the current.", "The two spins conduct alike along every direction, so the current isn't polarised.", "By Drude's formula, the resistivity is scaled from the plasma energies on the Fermi surface's mesh to the converged ones. On half as many points along each axis of that mesh, it differs by up to 23%. For any spin that carries much of the current, the full mesh's density of states is within 3% of the converged one. The phonons' own mesh wasn't refined. At q = (0, 0, 0.5), q = (0, 0.5, 0), q = (0, 0.5, 0.5), q = (0.5, 0, 0.5), q = (0.5, 0.5, 0) and q = (0.5, 0.5, 0.5) in the reciprocal axes of the cell that is given, where a distortion would double the magnetic cell, the phonons are merely interpolated, so an instability there could be missed."], "on_the_method": {"known_error": "It leaves out magnons and disorder of the spins, and in our tests it gave 0.24 to 0.79 times the measured resistivities of seven magnets that are ordered at 300 K, and Fe's current a polarisation of 21%, against 77% measured in a film (arXiv:2412.20531). Those runs had passed the checks that this one failed."}}, "run_times": {"this_property": ["PBEsol single point (20 atoms, 45 k-points, spin-polarised): 18 s on 4 vCPUs (AMD EPYC).", "PBEsol single point (20 atoms, 240 k-points, spin-polarised): 42 s on 16 vCPUs (AMD EPYC).", "PBEsol relaxation (20 atoms, 96 k-points, spin-polarised, 9 steps): 38 s on 16 vCPUs (AMD EPYC).", "PBEsol DFPT electron–phonon coupling with its ground state and Boltzmann resistivity (20 atoms, 108 k-points, 4-point q-mesh, 2,048-point fine k- and q-mesh, spin-polarised): 5.6 h on 60 vCPUs (Intel Xeon).", "Together these used 335 vCPU-hours."]}}